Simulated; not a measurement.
{"formula": "La3Sb5O12", "space_group": "I-43m", "property": "band gap", "method": {"name": "HSE06, without phonons or spin–orbit coupling, but for the values that name the coupling", "program": "dft", "known_error": "In our tests on crystals other than halides to which it gave 4 to 6 eV, HSE06 missed 14 measured band gaps by 0.4 eV on average, nearly always too narrow, and 28 edges of absorption by as much, either way."}, "notes": ["The change that spin–orbit coupling makes to the gap is from HSE06 made self-consistent with it."], "values": {"band_gap_eV": 4.31, "gap_type": "direct", "valence_top_at": "N", "conduction_bottom_at": "N", "least_direct_gap_eV": 4.31, "band_gap_with_spin_orbit_eV": 4.3, "least_direct_gap_with_spin_orbit_eV": 4.3}, "structure": {"cell": {"a": 11.192}, "sites": [["La", "12d", 0.25, 0.5, 0], ["Sb", "8c", 0.2495, 0.2495, 0.2495], ["Sb", "12e", 0.2798, 0, 0], ["O", "24g", 0.0965, 0.0965, 0.3894], ["O", "24g", 0.1372, 0.1372, 0.6693]], "relaxed_in": "r²SCAN", "starting_structure": "a calculated one from the Materials Project"}, "ground_state": {"method": "r²SCAN", "program": "dft", "energy_above_hull_meV_per_atom": 0, "band_gap_eV": 3.65, "band_gap_with_spin_orbit_eV": 3.64, "magnetic_order": "none"}, "run_times": {"this_property": ["HSE06 single point with band energies (40 atoms, 2×2×2 k-mesh, bands at 3 k-points): 93 s on 16 vCPUs (Intel Xeon).", "HSE06 single point with band energies (40 atoms, 2×2×2 k-mesh, bands at 2 k-points): 40 s on 16 vCPUs (AMD EPYC).", "HSE06+SOC single point with band energies (40 atoms, 2×2×2 k-mesh, bands at 2 k-points): 3.7 min on 32 vCPUs (AMD EPYC).", "Together these used 2.6 vCPU-hours."]}}